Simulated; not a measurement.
{"material": "amorphous Ta₇₆Ga₁₃Nb₁₁ oxide", "family": "optical oxide films and glasses", "design": {"base": "Ta", "second": "Ga", "second_percent": 13, "third": "Nb", "third_percent": 11, "fourth": null, "fourth_percent": 0}, "nominal_atomic_percent": {"Ga": 3.86, "Nb": 3.26, "O": 70.33, "Ta": 22.55}, "method": "One cell of this glass, which learned potentials quenched from the melt and DFT then relaxed. One cell's values scatter about the glass's. Springs kept the hot anions from pairing. So fast a quench leaves more disorder than a real glass has, and the composition may really crystallise or unmix. VASP then calculated the cells in r²SCAN+rVV10 at one k-point, without spin. A cell counts as relaxed if no force is over 0.15 eV/Å. A learned potential proposes how the ions follow a strain or a field, and directions in which it slides are pinned. That can leave one cell's modulus a fifth too high. The moduli are Voigt's averages, an upper bound. Neighbours are counted within 1.32 times the cation's usual distance to its three nearest anions, and their means are over the cations. The mean bond length averages each kind of bond's median. The formation energy is from the elements' crystals and molecules, whose runs had their own cutoff and k-meshes, with no correction. The electrons' responses are plain r²SCAN's. The spectrum is of independent electrons on a finer mesh, with the empty bands raised by HSE06's shift. Tauc's line is fitted where α is 30,000 to 200,000 per cm, and no gap is given where it ends well below the cells' lowest transitions. The index is at 633 nm, from ε∞ in a finite field, with that spectrum's dispersion.", "check_against_measurements": {"summary": "Against measurements on dense films and bulk glasses of oxides and oxynitrides, this method's mean error, and its root-mean-square error in a change, were: density 1% low and 5% (45 cases); Young's modulus 18% low and 21% (29 cases); index 1% high and 3% (34 cases); dielectric constant κ 3% low and 37% (76 cases); Tauc gap 13% low and 23% (31 cases, and 1 with no value). Over amorphous materials of all sorts, they were 1% high and 2% for 50 bond lengths, and 1% high and 13% for 53 coordination numbers. No formation energy or thermal conductivity was compared.", "properties": {"density": {"bar": "met", "least_change_taken_as_resolved": "12%"}, "Young's modulus": {"bar": "missed, with an error in a change of 21% (23% among films), against a bar of 11% and 64% for predicting no change", "least_change_taken_as_resolved": "26%"}, "refractive index": {"bar": "missed, with an error in a change of 4.1% among films, against a bar of 3.5% and 19% for predicting no change", "least_change_taken_as_resolved": "7%"}, "dielectric constant κ": {"bar": "missed, with an error in a change of 37% (45% among films), against a bar of 15% and 90% for predicting no change", "least_change_taken_as_resolved": "57%"}, "Tauc gap": {"bar": "missed, with an error in a change of 23%, against a bar of 9% and 39% for predicting no change", "least_change_taken_as_resolved": "26%"}, "mean bond length": {"bar": "missed, with an error in a change of 2.7% among films, against a bar of 2% and 22% for predicting no change", "least_change_taken_as_resolved": "4%"}, "mean coordination number": {"bar": "missed, with an error in a change of 13% (15% among films), against a bar of 10% and 69% for predicting no change", "least_change_taken_as_resolved": "17%"}}}, "atoms_in_the_cell": {"Ga": 4, "Nb": 3, "O": 71, "Ta": 23}, "density_g_per_cm3": 6.973, "youngs_modulus_gpa": 90.133, "mean_coordination": 5.333, "mean_bond_length_angstrom": 1.934, "formation_energy_ev_per_atom": -2.906, "bulk_modulus_gpa": 69.27, "shear_modulus_gpa": 35.122, "failures": [], "structure_from_the_learned_potential": {"cubic_cell_side_angstrom": 11.195, "positions_angstrom": {"Ga": [[9.102, 5.616, 0.807], [5.096, 3.534, 7.795], [0.048, 5.631, 9.94], [10.859, 11.093, 7.199]], "Nb": [[8.305, 8.778, 2.46], [8.246, 4.148, 3.699], [0.579, 6.341, 5.024]], "O": [[2.141, 6.621, 5.889], [3.326, 3.879, 7.766], [10.941, 6.193, 0.584], [10.095, 11.022, 9.219], [7.54, 4.612, 0.613], [3.409, 8.908, 5.788], [1.406, 8.771, 3.998], [1.848, 6.206, 10.406], [9.776, 1.438, 7.284], [5.185, 2.142, 3.218], [0.817, 2.913, 7.527], [8.199, 5.549, 5.015], [8.456, 3.043, 9.288], [8.837, 9.65, 0.541], [5.991, 7.447, 6.044], [5.945, 0.317, 1.825], [7.13, 0.536, 8.676], [2.716, 7.304, 1.598], [0.188, 4.632, 5.48], [6.626, 0.863, 5.226], [1.369, 0.284, 7.958], [9.11, 3.015, 4.953], [10.049, 8.633, 3.157], [0.504, 2.081, 4.886], [10.7, 10.691, 5.339], [10.766, 10.911, 2.035], [4.817, 1.684, 8.121], [8.876, 0.998, 11.034], [4.465, 5.309, 10.103], [5.125, 3.464, 0.812], [0.659, 9.77, 10.677], [2.952, 3.324, 3.857], [3.094, 1.44, 6.262], [0.822, 6.042, 3.166], [4.322, 5.509, 4.983], [5.117, 1.025, 10.715], [6.274, 9.59, 9.915], [0.063, 9.314, 7.764], [10.362, 7.278, 5.813], [9.401, 4.884, 2.517], [2.305, 8.244, 8.736], [2.533, 2.216, 9.897], [8.045, 10.546, 3.151], [0.591, 2.609, 2.126], [5.235, 6.276, 1.667], [6.708, 6.736, 10.392], [6.345, 4.43, 3.49], [7.911, 2.325, 2.828], [2.245, 4.335, 1.115], [8.319, 6.519, 7.524], [4.197, 7.999, 10.857], [4.324, 11.032, 4.581], [6.477, 4.519, 8.281], [7.538, 7.882, 3.868], [1.774, 0.014, 3.609], [3.415, 10.581, 9.484], [0.336, 1.209, 11.14], [2.884, 1.644, 1.54], [8.887, 8.357, 9.356], [9.55, 4.212, 7.327], [0.344, 3.858, 10.376], [3.665, 9.82, 2.072], [4.132, 6.744, 7.796], [11.038, 6.607, 8.414], [5.293, 2.988, 5.925], [8.57, 8.814, 6.536], [4.344, 8.041, 3.64], [5.115, 10.55, 7.303], [9.271, 5.509, 10.055], [6.368, 8.761, 1.336], [8.413, 7.319, 1.103]], "Ta": [[10.53, 3.002, 6.202], [1.671, 1.986, 3.434], [2.448, 2.219, 7.948], [1.482, 5.983, 1.399], [4.919, 0.792, 6.155], [9.919, 7.942, 7.759], [4.552, 8.17, 1.647], [4.733, 1.704, 1.255], [3.221, 9.634, 3.961], [3.44, 6.847, 9.617], [7.544, 8.376, 10.693], [6.921, 0.888, 3.339], [1.408, 2.721, 0.166], [10.33, 10.925, 0.133], [1.684, 9.917, 9.12], [8.744, 1.22, 9.162], [5.306, 11.081, 9.22], [4.771, 3.818, 4.323], [5.82, 5.208, 0.3], [4.067, 7.162, 5.986], [7.788, 7.294, 5.719], [0.046, 10.065, 3.701], [8.318, 4.832, 8.562]]}}, "structure_relaxed_by_dft": {"cubic_cell_side_angstrom": 11.172, "positions_angstrom": {"Ga": [[9.098, 5.596, 0.806], [5.062, 3.546, 7.785], [0.056, 5.628, 9.91], [10.822, 11.075, 7.192]], "Nb": [[8.308, 8.767, 2.45], [8.232, 4.151, 3.694], [0.573, 6.359, 5.002]], "O": [[2.138, 6.636, 5.864], [3.289, 3.885, 7.74], [10.932, 6.209, 0.587], [10.068, 10.994, 9.191], [7.533, 4.582, 0.604], [3.387, 8.931, 5.803], [1.392, 8.73, 4.001], [1.863, 6.172, 10.378], [9.746, 1.456, 7.274], [5.167, 2.116, 3.236], [0.804, 2.917, 7.526], [8.173, 5.541, 5.016], [8.466, 3.062, 9.281], [8.81, 9.626, 0.546], [5.987, 7.48, 6.032], [5.956, 0.301, 1.82], [7.089, 0.576, 8.659], [2.709, 7.304, 1.585], [0.181, 4.649, 5.477], [6.639, 0.876, 5.233], [1.365, 0.3, 7.945], [9.072, 3.002, 4.948], [10.041, 8.572, 3.153], [0.501, 2.084, 4.882], [10.659, 10.669, 5.338], [10.747, 10.868, 2.031], [4.776, 1.676, 8.104], [8.866, 1.0, 11.012], [4.461, 5.256, 10.07], [5.114, 3.437, 0.83], [0.651, 9.713, 10.656], [2.934, 3.335, 3.851], [3.077, 1.446, 6.227], [0.834, 6.01, 3.159], [4.33, 5.5, 4.986], [5.083, 1.011, 10.694], [6.261, 9.572, 9.889], [0.088, 9.291, 7.735], [10.298, 7.266, 5.784], [9.4, 4.892, 2.526], [2.287, 8.192, 8.724], [2.538, 2.217, 9.884], [8.054, 10.531, 3.148], [0.571, 2.62, 2.132], [5.237, 6.251, 1.679], [6.703, 6.696, 10.349], [6.334, 4.41, 3.46], [7.907, 2.328, 2.802], [2.277, 4.313, 1.122], [8.299, 6.528, 7.509], [4.203, 7.974, 10.828], [4.335, 11.017, 4.563], [6.462, 4.508, 8.274], [7.509, 7.868, 3.849], [1.767, 11.171, 3.63], [3.405, 10.541, 9.439], [0.36, 1.178, 11.132], [2.861, 1.627, 1.563], [8.885, 8.343, 9.351], [9.515, 4.225, 7.304], [0.337, 3.85, 10.387], [3.673, 9.803, 2.072], [4.16, 6.736, 7.764], [11.019, 6.584, 8.366], [5.296, 2.989, 5.918], [8.56, 8.839, 6.533], [4.314, 8.004, 3.66], [5.117, 10.52, 7.272], [9.269, 5.51, 10.043], [6.358, 8.737, 1.324], [8.397, 7.298, 1.096]], "Ta": [[10.508, 3.022, 6.188], [1.672, 1.982, 3.423], [2.437, 2.2, 7.926], [1.491, 5.962, 1.386], [4.922, 0.806, 6.137], [9.884, 7.932, 7.746], [4.543, 8.143, 1.647], [4.722, 1.672, 1.263], [3.2, 9.623, 3.968], [3.455, 6.814, 9.58], [7.521, 8.348, 10.68], [6.922, 0.896, 3.339], [1.418, 2.712, 0.183], [10.311, 10.894, 0.12], [1.657, 9.87, 9.086], [8.72, 1.24, 9.134], [5.28, 11.045, 9.187], [4.757, 3.812, 4.312], [5.809, 5.177, 0.303], [4.068, 7.178, 5.951], [7.786, 7.31, 5.693], [0.034, 10.038, 3.702], [8.292, 4.849, 8.551]]}}, "run_times": ["melt and quench on the learned potential PET-MAD-S 1.6 (with VASP's single points, to correct its pressure), 6 runs (101 to 102 atoms): 7,483 to 10,038 s each on 4 vCPUs (AMD EPYC).", "r²SCAN+rVV10 relaxation in VASP, 6 runs (101 to 102 atoms): 703 to 3,863 s each on 16 vCPUs (AMD EPYC, Intel Xeon).", "r²SCAN response to a field in VASP, 4 runs (101 atoms): 1,977 to 4,253 s each on 16 vCPUs (AMD EPYC, Intel Xeon).", "r²SCAN+rVV10 force constants in VASP, 4 runs (101 atoms): 885 to 1,668 s each on 16 vCPUs (AMD EPYC, Intel Xeon).", "r²SCAN+rVV10 elastic constants in VASP, 6 runs (101 to 102 atoms): 2,184 to 3,249 s each on 16 vCPUs (AMD EPYC, Intel Xeon).", "HSE06 levels in VASP, 4 runs (101 atoms): 422 to 456 s each on 16 vCPUs (AMD EPYC, Intel Xeon).", "r²SCAN optical spectrum in VASP, 4 runs (101 atoms): 630 to 1,025 s each on 16 vCPUs (AMD EPYC, Intel Xeon)."]}